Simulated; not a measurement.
{"series": "the step X–H + H′₂ → X–H′ + HH′ (X is the site's own atom), at the dangling bonds in a stack of amorphous HfO₂ on monolayer MoS₂", "what_changes": "the site", "about": "These values are gathered from the members' own records, and the series may have further members that aren't given here. A pair of members is compared in the methods that have both. The methods disagree on it if two put it in opposite orders, each by more than any stated margin, and it's otherwise too close to tell if one is within that margin. Signs are counted likewise. A percentage is null where the mean size is within the margin. Agreement between methods doesn't show that they're right.", "quantities": [{"quantity": "the barrier from the start, in eV", "methods_and_checks": ["Plane-wave PAW DFT, with waves that fade out about a cutoff of 510 eV and end at 561, the one k-point (¼, ¼, ¼) and 0.01 eV of Gaussian smearing. A learned potential proposed each route, and r²SCAN and HSE06 each relaxed its ends and its elastic band, unless a member's note says otherwise. The other hybrids are single points on HSE06's path, and the other functionals on r²SCAN's. Each member has its own lowest route, so the partner atoms can differ, as well as what the series changes. A route has a start and an end. Each is this route's own local minimum, with the reactants or the products side by side, and their lowest form can lie well under it. In this stack r²SCAN has rVV10 and HSE06 has D3(BJ), and the others have no dispersion. Against 10 measured activation energies of H₂'s reaction with dangling bonds and of the H's loss, with zero-point terms, HSE06 was 0.35 eV off on average (16% of their size). That missed our marks, but beat predicting no change between like cases. The others' mean misses were: HISS 0.36 eV (17%), r²SCAN 0.39 eV (18%). At the Si and Ge of a channel, its barriers counted from H₂ in the gas were on average 0.33 eV too low (21%), and its energies to free an H atom 0.48 eV too high (18%). Some of the measured barriers count from H₂ dissolved in the oxide, which could move that first error by 0.1 eV (6%) either way. Those are all in Si, SiGe, SiC or SiO₂, and no other material's, passivant's or step's energy was checked."], "members": [{"member": "a dangling bond on O, backed by one Hf, at H194, 1.4 Å into the amorphous HfO₂ from interface 1, monolayer MoS₂ under amorphous HfO₂", "note": "In HSE06 the path passes a well of at least 0.32 eV, so it is more than one step, and only one of its tops was climbed. In r²SCAN the path passes a well of at least 0.60 eV, so it is more than one step, and only one of its tops was climbed.", "HSE06": 1.18, "HISS": 1.33, "r²SCAN": 1.19, "RPBE": 1.19}, {"member": "a dangling bond on O, backed by three Hf, at H191, 1.8 Å into the amorphous HfO₂ from interface 1, monolayer MoS₂ under amorphous HfO₂", "note": "The two paths differ in whether Hf52–O143 changes, so some of the functionals' spread may come from that.", "HSE06": 0.89, "HISS": 0.94, "r²SCAN": 0.93, "RPBE": 1.01}, {"member": "a dangling bond on O, backed by three Hf, at H196, 1.4 Å into the amorphous HfO₂ from interface 2, monolayer MoS₂ over amorphous HfO₂", "note": "In HSE06 the path passes a well of at least 0.25 eV, so it is more than one step, and only one of its tops was climbed. In r²SCAN the path passes a well of at least 0.26 eV, so it is more than one step, and only one of its tops was climbed.", "HSE06": 1.0, "HISS": 1.11, "r²SCAN": 0.99, "RPBE": 0.96}, {"member": "a dangling bond on O, backed by two Hf, at H193, 1.2 Å into the amorphous HfO₂ from interface 1, monolayer MoS₂ under amorphous HfO₂", "HSE06": 1.25, "HISS": 1.42, "r²SCAN": 1.15, "RPBE": 1.12}, {"member": "a dangling bond on O, backed by two Hf, at H197, 1.5 Å into the amorphous HfO₂ from interface 2, monolayer MoS₂ over amorphous HfO₂", "note": "In HSE06 and r²SCAN an atom over 5 Å away moves by over 0.4 Å between the ends, so the energies may include a change in the stack itself. The two paths differ in whether Hf66–H200 and Hf52–O143 change, so some of the functionals' spread may come from that.", "HSE06": 1.92, "HISS": 2.13, "r²SCAN": 1.91, "RPBE": 1.84}, {"member": "a dangling bond on O, backed by two Hf, at H198, 1.4 Å into the amorphous HfO₂ from interface 2, monolayer MoS₂ over amorphous HfO₂", "HSE06": 1.31, "HISS": 1.41, "r²SCAN": 1.26, "RPBE": 1.22}], "agreement": {"margin": 0.05, "all methods": {"on_each_member's_sign": {"agree": 6, "disagree": 0}, "on_each_pair's_order": {"agree": 11, "disagree": 1, "too_close_to_tell": 3}}, "HISS against HSE06": {"on_each_member's_sign": {"agree": 6, "disagree": 0}, "on_each_pair's_order": {"agree": 14, "disagree": 0, "too_close_to_tell": 1}, "mean_difference": 0.132, "mean_absolute_difference_as_percent_of_the_mean_size": 10.5, "mean_absolute_difference_in_changes_between_members_as_percent_of_their_mean_size": 17.1}, "r²SCAN against HSE06": {"on_each_member's_sign": {"agree": 6, "disagree": 0}, "on_each_pair's_order": {"agree": 14, "disagree": 0, "too_close_to_tell": 1}, "mean_difference": -0.02, "mean_absolute_difference_as_percent_of_the_mean_size": 2.9, "mean_absolute_difference_in_changes_between_members_as_percent_of_their_mean_size": 14.3}, "RPBE against HSE06": {"on_each_member's_sign": {"agree": 6, "disagree": 0}, "on_each_pair's_order": {"agree": 12, "disagree": 1, "too_close_to_tell": 2}, "mean_difference": -0.035, "mean_absolute_difference_as_percent_of_the_mean_size": 6.2, "mean_absolute_difference_in_changes_between_members_as_percent_of_their_mean_size": 25.9}}}, {"quantity": "the reverse barrier, in eV", "methods_and_checks": ["Plane-wave PAW DFT, with waves that fade out about a cutoff of 510 eV and end at 561, the one k-point (¼, ¼, ¼) and 0.01 eV of Gaussian smearing. A learned potential proposed each route, and r²SCAN and HSE06 each relaxed its ends and its elastic band, unless a member's note says otherwise. The other hybrids are single points on HSE06's path, and the other functionals on r²SCAN's. Each member has its own lowest route, so the partner atoms can differ, as well as what the series changes. A route has a start and an end. Each is this route's own local minimum, with the reactants or the products side by side, and their lowest form can lie well under it. In this stack r²SCAN has rVV10 and HSE06 has D3(BJ), and the others have no dispersion. Against 10 measured activation energies of H₂'s reaction with dangling bonds and of the H's loss, with zero-point terms, HSE06 was 0.35 eV off on average (16% of their size). That missed our marks, but beat predicting no change between like cases. The others' mean misses were: HISS 0.36 eV (17%), r²SCAN 0.39 eV (18%). At the Si and Ge of a channel, its barriers counted from H₂ in the gas were on average 0.33 eV too low (21%), and its energies to free an H atom 0.48 eV too high (18%). Some of the measured barriers count from H₂ dissolved in the oxide, which could move that first error by 0.1 eV (6%) either way. Those are all in Si, SiGe, SiC or SiO₂, and no other material's, passivant's or step's energy was checked."], "members": [{"member": "a dangling bond on O, backed by one Hf, at H194, 1.4 Å into the amorphous HfO₂ from interface 1, monolayer MoS₂ under amorphous HfO₂", "note": "In HSE06 the path passes a well of at least 0.32 eV, so it is more than one step, and only one of its tops was climbed. In r²SCAN the path passes a well of at least 0.60 eV, so it is more than one step, and only one of its tops was climbed.", "HSE06": 1.18, "HISS": 1.33, "r²SCAN": 1.19, "RPBE": 1.18}, {"member": "a dangling bond on O, backed by three Hf, at H191, 1.8 Å into the amorphous HfO₂ from interface 1, monolayer MoS₂ under amorphous HfO₂", "note": "The two paths differ in whether Hf52–O143 changes, so some of the functionals' spread may come from that.", "HSE06": 0.79, "HISS": 0.82, "r²SCAN": 0.86, "RPBE": 0.93}, {"member": "a dangling bond on O, backed by three Hf, at H196, 1.4 Å into the amorphous HfO₂ from interface 2, monolayer MoS₂ over amorphous HfO₂", "note": "In HSE06 the path passes a well of at least 0.25 eV, so it is more than one step, and only one of its tops was climbed. In r²SCAN the path passes a well of at least 0.26 eV, so it is more than one step, and only one of its tops was climbed.", "HSE06": 1.0, "HISS": 1.11, "r²SCAN": 0.99, "RPBE": 0.96}, {"member": "a dangling bond on O, backed by two Hf, at H193, 1.2 Å into the amorphous HfO₂ from interface 1, monolayer MoS₂ under amorphous HfO₂", "HSE06": 1.25, "HISS": 1.42, "r²SCAN": 1.15, "RPBE": 1.12}, {"member": "a dangling bond on O, backed by two Hf, at H197, 1.5 Å into the amorphous HfO₂ from interface 2, monolayer MoS₂ over amorphous HfO₂", "note": "In HSE06 and r²SCAN an atom over 5 Å away moves by over 0.4 Å between the ends, so the energies may include a change in the stack itself. The two paths differ in whether Hf66–H200 and Hf52–O143 change, so some of the functionals' spread may come from that.", "HSE06": 1.64, "HISS": 1.85, "r²SCAN": 1.61, "RPBE": 1.52}, {"member": "a dangling bond on O, backed by two Hf, at H198, 1.4 Å into the amorphous HfO₂ from interface 2, monolayer MoS₂ over amorphous HfO₂", "HSE06": 1.33, "HISS": 1.43, "r²SCAN": 1.29, "RPBE": 1.27}], "agreement": {"margin": 0.05, "all methods": {"on_each_member's_sign": {"agree": 6, "disagree": 0}, "on_each_pair's_order": {"agree": 12, "disagree": 1, "too_close_to_tell": 2}}, "HISS against HSE06": {"on_each_member's_sign": {"agree": 6, "disagree": 0}, "on_each_pair's_order": {"agree": 14, "disagree": 0, "too_close_to_tell": 1}, "mean_difference": 0.128, "mean_absolute_difference_as_percent_of_the_mean_size": 10.7, "mean_absolute_difference_in_changes_between_members_as_percent_of_their_mean_size": 21.7}, "r²SCAN against HSE06": {"on_each_member's_sign": {"agree": 6, "disagree": 0}, "on_each_pair's_order": {"agree": 14, "disagree": 0, "too_close_to_tell": 1}, "mean_difference": -0.0167, "mean_absolute_difference_as_percent_of_the_mean_size": 3.6, "mean_absolute_difference_in_changes_between_members_as_percent_of_their_mean_size": 19.2}, "RPBE against HSE06": {"on_each_member's_sign": {"agree": 6, "disagree": 0}, "on_each_pair's_order": {"agree": 13, "disagree": 1, "too_close_to_tell": 1}, "mean_difference": -0.035, "mean_absolute_difference_as_percent_of_the_mean_size": 6.8, "mean_absolute_difference_in_changes_between_members_as_percent_of_their_mean_size": 32.6}}}, {"quantity": "the reaction energy, in eV", "methods_and_checks": ["Plane-wave PAW DFT, with waves that fade out about a cutoff of 510 eV and end at 561, the one k-point (¼, ¼, ¼) and 0.01 eV of Gaussian smearing. A learned potential proposed each route, and r²SCAN and HSE06 each relaxed its ends and its elastic band, unless a member's note says otherwise. The other hybrids are single points on HSE06's path, and the other functionals on r²SCAN's. Each member has its own lowest route, so the partner atoms can differ, as well as what the series changes. A route has a start and an end. Each is this route's own local minimum, with the reactants or the products side by side, and their lowest form can lie well under it. In this stack r²SCAN has rVV10 and HSE06 has D3(BJ), and the others have no dispersion. Against 10 measured activation energies of H₂'s reaction with dangling bonds and of the H's loss, with zero-point terms, HSE06 was 0.35 eV off on average (16% of their size). That missed our marks, but beat predicting no change between like cases. The others' mean misses were: HISS 0.36 eV (17%), r²SCAN 0.39 eV (18%). At the Si and Ge of a channel, its barriers counted from H₂ in the gas were on average 0.33 eV too low (21%), and its energies to free an H atom 0.48 eV too high (18%). Some of the measured barriers count from H₂ dissolved in the oxide, which could move that first error by 0.1 eV (6%) either way. Those are all in Si, SiGe, SiC or SiO₂, and no other material's, passivant's or step's energy was checked."], "members": [{"member": "a dangling bond on O, backed by one Hf, at H194, 1.4 Å into the amorphous HfO₂ from interface 1, monolayer MoS₂ under amorphous HfO₂", "note": "In HSE06 the path passes a well of at least 0.32 eV, so it is more than one step, and only one of its tops was climbed. In r²SCAN the path passes a well of at least 0.60 eV, so it is more than one step, and only one of its tops was climbed.", "HSE06": 0.0, "HISS": 0.0, "r²SCAN": 0.0, "RPBE": 0.0}, {"member": "a dangling bond on O, backed by three Hf, at H191, 1.8 Å into the amorphous HfO₂ from interface 1, monolayer MoS₂ under amorphous HfO₂", "note": "The two paths differ in whether Hf52–O143 changes, so some of the functionals' spread may come from that.", "HSE06": 0.09, "HISS": 0.12, "r²SCAN": 0.06, "RPBE": 0.09}, {"member": "a dangling bond on O, backed by three Hf, at H196, 1.4 Å into the amorphous HfO₂ from interface 2, monolayer MoS₂ over amorphous HfO₂", "note": "In HSE06 the path passes a well of at least 0.25 eV, so it is more than one step, and only one of its tops was climbed. In r²SCAN the path passes a well of at least 0.26 eV, so it is more than one step, and only one of its tops was climbed.", "HSE06": 0.0, "HISS": 0.0, "r²SCAN": 0.0, "RPBE": 0.0}, {"member": "a dangling bond on O, backed by two Hf, at H193, 1.2 Å into the amorphous HfO₂ from interface 1, monolayer MoS₂ under amorphous HfO₂", "HSE06": 0.0, "HISS": 0.0, "r²SCAN": 0.0, "RPBE": 0.0}, {"member": "a dangling bond on O, backed by two Hf, at H197, 1.5 Å into the amorphous HfO₂ from interface 2, monolayer MoS₂ over amorphous HfO₂", "note": "In HSE06 and r²SCAN an atom over 5 Å away moves by over 0.4 Å between the ends, so the energies may include a change in the stack itself. The two paths differ in whether Hf66–H200 and Hf52–O143 change, so some of the functionals' spread may come from that.", "HSE06": 0.28, "HISS": 0.28, "r²SCAN": 0.3, "RPBE": 0.32}, {"member": "a dangling bond on O, backed by two Hf, at H198, 1.4 Å into the amorphous HfO₂ from interface 2, monolayer MoS₂ over amorphous HfO₂", "HSE06": -0.02, "HISS": -0.02, "r²SCAN": -0.03, "RPBE": -0.05}], "agreement": {"margin": 0.05, "all methods": {"on_each_member's_sign": {"agree": 2, "disagree": 0, "too_close_to_tell": 4}, "on_each_pair's_order": {"agree": 9, "disagree": 0, "too_close_to_tell": 6}}, "HISS against HSE06": {"on_each_member's_sign": {"agree": 2, "disagree": 0, "too_close_to_tell": 4}, "on_each_pair's_order": {"agree": 9, "disagree": 0, "too_close_to_tell": 6}, "mean_difference": 0.005, "mean_absolute_difference_as_percent_of_the_mean_size": 7.7, "mean_absolute_difference_in_changes_between_members_as_percent_of_their_mean_size": 8.5}, "r²SCAN against HSE06": {"on_each_member's_sign": {"agree": 2, "disagree": 0, "too_close_to_tell": 4}, "on_each_pair's_order": {"agree": 9, "disagree": 0, "too_close_to_tell": 6}, "mean_difference": -0.00333, "mean_absolute_difference_as_percent_of_the_mean_size": 15.4, "mean_absolute_difference_in_changes_between_members_as_percent_of_their_mean_size": 15.8}, "RPBE against HSE06": {"on_each_member's_sign": {"agree": 2, "disagree": 0, "too_close_to_tell": 4}, "on_each_pair's_order": {"agree": 9, "disagree": 0, "too_close_to_tell": 6}, "mean_difference": 0.00167, "mean_absolute_difference_as_percent_of_the_mean_size": 17.9, "mean_absolute_difference_in_changes_between_members_as_percent_of_their_mean_size": 19.8}}}, {"quantity": "the top's height over the separated reactants, with the site neutral, any molecule in the gas and any carrier at the band edge of monolayer MoS₂, in eV", "methods_and_checks": ["Plane-wave PAW DFT, with waves that fade out about a cutoff of 510 eV and end at 561, the one k-point (¼, ¼, ¼) and 0.01 eV of Gaussian smearing. A learned potential proposed each route, and r²SCAN and HSE06 each relaxed its ends and its elastic band, unless a member's note says otherwise. The other hybrids are single points on HSE06's path, and the other functionals on r²SCAN's. Each member has its own lowest route, so the partner atoms can differ, as well as what the series changes. A route has a start and an end. Each is this route's own local minimum, with the reactants or the products side by side, and their lowest form can lie well under it. In this stack r²SCAN has rVV10 and HSE06 has D3(BJ), and the others have no dispersion. Against 10 measured activation energies of H₂'s reaction with dangling bonds and of the H's loss, with zero-point terms, HSE06 was 0.35 eV off on average (16% of their size). That missed our marks, but beat predicting no change between like cases. The others' mean misses were: HISS 0.36 eV (17%), r²SCAN 0.39 eV (18%). At the Si and Ge of a channel, its barriers counted from H₂ in the gas were on average 0.33 eV too low (21%), and its energies to free an H atom 0.48 eV too high (18%). Some of the measured barriers count from H₂ dissolved in the oxide, which could move that first error by 0.1 eV (6%) either way. Those are all in Si, SiGe, SiC or SiO₂, and no other material's, passivant's or step's energy was checked."], "members": [{"member": "a dangling bond on O, backed by one Hf, at H194, 1.4 Å into the amorphous HfO₂ from interface 1, monolayer MoS₂ under amorphous HfO₂", "note": "In HSE06 the path passes a well of at least 0.32 eV, so it is more than one step, and only one of its tops was climbed. In r²SCAN the path passes a well of at least 0.60 eV, so it is more than one step, and only one of its tops was climbed.", "HSE06": 1.38, "HISS": 1.71, "r²SCAN": 1.46, "RPBE": 1.98}, {"member": "a dangling bond on O, backed by three Hf, at H191, 1.8 Å into the amorphous HfO₂ from interface 1, monolayer MoS₂ under amorphous HfO₂", "note": "The two paths differ in whether Hf52–O143 changes, so some of the functionals' spread may come from that.", "HSE06": 0.98, "HISS": 1.19, "r²SCAN": 1.1, "RPBE": 1.82}, {"member": "a dangling bond on O, backed by three Hf, at H196, 1.4 Å into the amorphous HfO₂ from interface 2, monolayer MoS₂ over amorphous HfO₂", "note": "In HSE06 the path passes a well of at least 0.25 eV, so it is more than one step, and only one of its tops was climbed. In r²SCAN the path passes a well of at least 0.26 eV, so it is more than one step, and only one of its tops was climbed.", "HSE06": 1.22, "HISS": 1.53, "r²SCAN": 1.32, "RPBE": 1.84}, {"member": "a dangling bond on O, backed by two Hf, at H193, 1.2 Å into the amorphous HfO₂ from interface 1, monolayer MoS₂ under amorphous HfO₂", "HSE06": 1.19, "HISS": 1.55, "r²SCAN": 1.11, "RPBE": 1.55}, {"member": "a dangling bond on O, backed by two Hf, at H197, 1.5 Å into the amorphous HfO₂ from interface 2, monolayer MoS₂ over amorphous HfO₂", "note": "In HSE06 and r²SCAN an atom over 5 Å away moves by over 0.4 Å between the ends, so the energies may include a change in the stack itself. The two paths differ in whether Hf66–H200 and Hf52–O143 change, so some of the functionals' spread may come from that.", "HSE06": 1.93, "HISS": 2.32, "r²SCAN": 1.96, "RPBE": 2.42}, {"member": "a dangling bond on O, backed by two Hf, at H198, 1.4 Å into the amorphous HfO₂ from interface 2, monolayer MoS₂ over amorphous HfO₂", "HSE06": 1.4, "HISS": 1.67, "r²SCAN": 1.4, "RPBE": 1.93}], "agreement": {"margin": 0.05, "all methods": {"on_each_member's_sign": {"agree": 6, "disagree": 0}, "on_each_pair's_order": {"agree": 11, "disagree": 1, "too_close_to_tell": 3}}, "HISS against HSE06": {"on_each_member's_sign": {"agree": 6, "disagree": 0}, "on_each_pair's_order": {"agree": 13, "disagree": 0, "too_close_to_tell": 2}, "mean_difference": 0.312, "mean_absolute_difference_as_percent_of_the_mean_size": 23.1, "mean_absolute_difference_in_changes_between_members_as_percent_of_their_mean_size": 21.5}, "r²SCAN against HSE06": {"on_each_member's_sign": {"agree": 6, "disagree": 0}, "on_each_pair's_order": {"agree": 12, "disagree": 0, "too_close_to_tell": 3}, "mean_difference": 0.0417, "mean_absolute_difference_as_percent_of_the_mean_size": 5.1, "mean_absolute_difference_in_changes_between_members_as_percent_of_their_mean_size": 24.4}, "RPBE against HSE06": {"on_each_member's_sign": {"agree": 6, "disagree": 0}, "on_each_pair's_order": {"agree": 11, "disagree": 1, "too_close_to_tell": 3}, "mean_difference": 0.573, "mean_absolute_difference_as_percent_of_the_mean_size": 42.5, "mean_absolute_difference_in_changes_between_members_as_percent_of_their_mean_size": 51.6}}}]}